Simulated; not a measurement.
{"formula": "MgTiRhIn", "space_group": "P4mm", "property": "plasma frequency and Fermi velocity", "method": {"name": "r²SCAN", "program": "The DFT code and BoltzTraP2 26.3.1", "known_error": "In our tests on 28 metals, its plasma frequencies missed the measured ones by 13% in the median and were mostly too high, most of all in the magnets Fe and FeSn, at 1.7 and 2.6 times the measured."}, "notes": ["BoltzTraP2 interpolated the bands from 6045 irreducible k-points. The sums over the Fermi surface are at 300 K, without spin–orbit coupling. The plasma frequency is Drude's, unscreened. All electrons are taken to have one mean free path λ, which isn't calculated. Correlations that make electrons heavier are left out.", "These are the figures of the magnetic order that is given, and can change much with that order."], "caution": "The crystal's structure or ground state is in some doubt; see the notes after the results.", "structure": {"cell": {"a": 3.066, "c": 7.531}, "sites": [["Mg", "1a", 0, 0, 0], ["Ti", "1a", 0, 0, 0.4179], ["Rh", "1b", 0.5, 0.5, 0.2279], ["In", "1b", 0.5, 0.5, 0.6931]], "relaxed_in": "r²SCAN", "starting_structure": "a calculated one from the Alexandria database"}, "values": {"plasma_frequency_eV": 2.13, "rms_fermi_velocity_1e5_m_per_s": 3.58, "resistivity_times_mean_free_path_1e-16_ohm_m2": 43.4, "lowest_plasma_frequency_eV": 2.02, "highest_plasma_frequency_eV": 2.34, "resistivity_times_mean_free_path_along_best_axis_1e-16_ohm_m2": 39.1, "resistivity_times_mean_free_path_along_worst_axis_1e-16_ohm_m2": 45.9}, "ground_state": {"method": "r²SCAN", "program": "dft", "energy_above_hull_meV_per_atom": 17, "magnetic_order": "antiferromagnetic", "kind_of_order_is_decided_in_this_method": false}, "notes_on_the_results": {"notes": ["The plasma frequency is 2.02 eV in the ab plane and 2.34 along c, with a root mean square of 2.13. On their own k-mesh, these sums have 0.24 states per eV and atom at the Fermi level.", "The resistivity times λ is 45.9 × 10⁻¹⁶ Ω m² in the ab plane and 39.1 along c, with a harmonic mean of 43.4.", "The remaining notes are on the crystal's structure and ground state.", "The magnetic order is undecided, since the lowest states are too close to rank with confidence. DFT often gives a metal weak moments that the real one lacks, so this one's may not be real."]}, "run_times": {"this_property": ["r²SCAN single point with band energies, 19 runs (8 atoms, 1,452 k-points, spin-polarised): from 22 s (bands at 144 k-points) to 65 s (bands at 864 k-points) on 16 vCPUs (AMD EPYC), summing to 14 min.", "BoltzTraP2, band interpolation and Boltzmann transport, 5 runs (8 atoms, 14 bands): from 11 s (63 irreducible k-points) to 75 s (2,384 irreducible k-points) on 4 vCPUs (AMD EPYC), summing to 2.1 min.", "BoltzTraP2, band interpolation and Boltzmann transport (8 atoms, 14 bands, 6,045 irreducible k-points): 4.0 min on 32 vCPUs (AMD EPYC).", "Together these used 6.1 vCPU-hours."]}}